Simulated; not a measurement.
{"formula": "NaGdO2", "space_group": "I4_1/amd", "property": "Bader charges", "method": {"name": "r²SCAN, with Bader's analysis of the density", "program": "our DFT code", "known_error": "In our tests on over 100 crystals, our DFT code's and VASP's mean charges of an element differed by 0.01 e in the median, and by about 0.3 e at most, in perchlorates, where our DFT code's match a calculation with all the electrons."}, "notes": ["A Bader charge is not an oxidation state: in a salt it's usually smaller, and in an alloy it also counts how the atoms share the space.", "Our own script averages the atoms' charges, and gives any maximum of the density on a bond between two like atoms of a non-metal or metalloid to those atoms.", "The remaining notes are on the crystal's structure and ground state.", "The gap in r²SCAN is typically 20 to 30% too narrow, by our tests.", "r²SCAN can choose the wrong magnetic order, or give one to a crystal that really has none."], "structure": {"origin_choice": 2, "cell": {"a": 4.652, "c": 10.472}, "sites": [["Na", "4a", 0, 0.75, 0.125], ["Gd", "4b", 0, 0.25, 0.375], ["O", "8e", 0, 0.25, 0.153]], "relaxed_in": "r²SCAN", "starting_structure": "a measured one from the Crystallography Open Database"}, "values": {"mean_charges_e": {"Na": 0.85, "Gd": 2.08, "O": -1.46}, "mean_basin_volumes_Å3": {"Na": 8.2, "Gd": 14.9, "O": 16.8}}, "ground_state": {"method": "r²SCAN", "program": "our DFT code", "energy_above_hull_meV_per_atom": 0, "magnetic_order": "antiferromagnetic"}, "run_times": {"this_property": ["Our DFT code, r²SCAN single point with Bader charges (8 atoms, 400 k-points, spin-polarised): 41 s on 4 vCPUs (AMD EPYC)."]}}